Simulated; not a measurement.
{"formula": "SrLa3Ni", "space_group": "Pm-3m", "property": "plasma frequency and Fermi velocity", "method": {"name": "r²SCAN", "program": "The DFT code and BoltzTraP2 26.3.1", "known_error": "In our tests on 28 metals, its plasma frequencies missed the measured ones by 13% in the median and were mostly too high, most of all in the magnets Fe and FeSn, at 1.7 and 2.6 times the measured."}, "notes": ["BoltzTraP2 interpolated the bands from 140 irreducible k-points. The sums over the Fermi surface are at 300 K, without spin–orbit coupling. The plasma frequency is Drude's, unscreened. All electrons are taken to have one mean free path λ, which isn't calculated. Correlations that make electrons heavier are left out.", "These are the figures of the magnetic order that is given, and can change much with that order.", "The remaining notes are on the crystal's structure and ground state.", "r²SCAN can give a metal moments that are too large, or that the real one lacks, and can choose the wrong order."], "structure": {"cell": {"a": 5.719}, "sites": [["Sr", "1a", 0, 0, 0], ["La", "3c", 0, 0.5, 0.5], ["Ni", "1b", 0.5, 0.5, 0.5]], "relaxed_in": "r²SCAN", "starting_structure": "a calculated one from the Alexandria database"}, "values": {"plasma_frequency_eV": 3.27, "rms_fermi_velocity_1e5_m_per_s": 3.16, "resistivity_times_mean_free_path_1e-16_ohm_m2": 15.8, "spin_polarisation_of_current_percent": -22}, "ground_state": {"method": "r²SCAN", "program": "dft", "energy_above_hull_meV_per_atom": 139, "magnetic_order": "ferromagnetic", "kind_of_order_is_decided_in_this_method": false}, "notes_on_the_results": {"notes": ["The mean plasma frequency is 2.05 eV for the majority spin and 2.55 eV for the minority spin, which add in squares. In these sums the two spins have 0.87 and 0.66 states per eV and atom, with root-mean-square velocities of 2.62 and 3.75 × 10⁵ m/s. With one relaxation time, the current's spin polarisation is 22%, in favour of the minority spin."]}, "run_times": {"this_property": ["r²SCAN single point with band energies, 2 runs (5 atoms, 500 k-points, spin-polarised): 79 s (bands at 28 k-points) and 89 s (bands at 55 k-points) on 4 vCPUs (Intel Xeon).", "r²SCAN single point with band energies, 3 runs (5 atoms, 500 k-points, spin-polarised): from 21 s (bands at 140 k-points) to 60 s (bands at 320 k-points) on 16 vCPUs (Intel Xeon), summing to 2.1 min.", "BoltzTraP2, band interpolation and Boltzmann transport, 3 runs (5 atoms, 12 bands): from 5 s (28 irreducible k-points) to 6 s (140 irreducible k-points) on 4 vCPUs (Intel Xeon), summing to 16 s.", "Together these used 45 vCPU-minutes."]}}